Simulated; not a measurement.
{"formula": "Ag8TeSe6", "space_group": "Pmn2_1", "property": "relaxed structure and formation energy", "method": {"name": "r²SCAN", "program": "dft", "known_error": "On compounds other than oxides and halides in our tests, it missed measured formation enthalpies by 0.06 eV per atom and volumes by 1.6% on average. Its competing phases and elements may have used any of our builds. Put on one zero, their energies agreed within 0.13 meV per atom in nine of ten, but about one magnetic run in fifty ended in another state."}, "notes": ["The hull is built from a list of measured and predicted phases of these elements, in the same method. Most of those were relaxed by a learned potential and then loosely by DFT, which in a few left the potential's cell as it was.", "In our tests the cohesive energies of 22 transition metals missed by 0.4 eV per atom on average, and a compound carries its elements' errors in proportion.", "A label such as Ag1 counts that element's sites, in the structure's order.", "The formation energy is relative to fcc Ag, trigonal Te and trigonal Se.", "Our list of phases has no other structure of this formula, so none was compared.", "r²SCAN puts Cu's and Ag's filled d levels too high, so such a compound's gap is typically 0.6 to 1.1 eV too narrow, and can close."], "caution": "Some of these results are doubtful; see the notes after them.", "values": {"formation_energy_eV_per_atom": -0.065, "energy_above_hull_meV_per_atom": 47, "cohesive_energy_eV_per_atom": 2.76, "band_gap_eV": 0.07, "gap_is_direct": false, "least_direct_gap_eV": 0.66, "density_g_per_cm3": 6.96, "volume_Å3_per_atom": 23.29, "magnetic_order": "none", "formation_energy_with_spin_orbit_eV_per_atom": -0.061, "band_gap_with_spin_orbit_eV": 0.0, "states_at_fermi_level_with_spin_orbit_per_eV_per_atom": 0.012, "dimensions_of_bonding": 3, "is_polar": true, "nearest_neighbours_Å": {"Te–Se": 2.54, "Ag–Se": 2.57}, "neighbours": {"Ag1": "4 Se (1 at 2.57, 1 at 2.67 and 2 at 2.73 Å) and 2 Ag at 2.89 Å [AgSe₄, with angles of 80, 98, 108 and 146°]", "Ag2": "3 Se (1 at 2.58, 1 at 2.59 and 1 at 2.77 Å) and 6 Ag (2 at 3.05, 2 at 3.11 and 2 at 3.15 Å)", "Ag3": "3 Se (1 at 2.65, 1 at 2.74 and 1 at 2.88 Å) and 4 Ag at 2.89 to 3.14 Å", "Ag4": "4 Se (3 at 2.58 to 2.73 and 1 at 3.49 Å) and 4 Ag at 3.05 to 3.15 Å [1 more Se at 3.71 Å]", "Ag5": "4 Se (1 at 2.68, 2 at 2.80 and 1 at 3.09 Å) and 4 Ag (1 at 2.95, 2 at 3.05 and 1 at 3.07 Å)", "Te": "4 Se (1 at 2.54, 1 at 2.60 and 2 at 2.75 Å)", "Se1": "8 Ag (6 at 2.59 to 2.80 and 2 at 3.49 Å)", "Se2": "1 Te at 2.60 Å and 5 Ag (2 at 2.73, 1 at 2.77 and 2 at 3.09 Å)", "Se3": "5 Ag (1 at 2.57, 2 at 2.58 and 2 at 2.68 Å)", "Se4": "1 Te at 2.54 Å and 3 Ag (1 at 2.58 and 2 at 2.88 Å)", "Se5": "4 Ag at 2.65 to 2.80 Å and 1 Te at 2.75 Å"}, "shortest_distances_of_other_pairs_Å": {"Ag–Te": 3.67}, "lowest_mixture_of_other_formulas": [{"formula": "Ag2Se", "space_group": "P2_12_12_1", "share_of_atoms": 0.6, "formation_energy_eV_per_atom": -0.132, "structure_is_from": "the Materials Project"}, {"formula": "Ag2TeSe3", "space_group": "Cc", "share_of_atoms": 0.4, "formation_energy_eV_per_atom": -0.082, "structure_is_by_analogy": true}], "energy_above_that_mixture_meV_per_atom": 47}, "structure": {"cell": {"a": 8.724, "b": 7.661, "c": 10.453}, "sites": [["Ag", "2a", 0, 0.0744, 0], ["Ag", "2a", 0, 0.2148, 0.4241], ["Ag", "4b", 0.2063, 0.0454, 0.215], ["Ag", "4b", 0.2221, 0.6698, 0.0964], ["Ag", "4b", 0.225, 0.5988, 0.8077], ["Te", "2a", 0, 0.7311, 0.4165], ["Se", "2a", 0, 0.3116, 0.1868], ["Se", "2a", 0, 0.4927, 0.5934], ["Se", "2a", 0, 0.7474, 0.9436], ["Se", "2a", 0, 0.9644, 0.5892], ["Se", "4b", 0.2001, 0.2374, 0.8386]], "relaxed_in": "r²SCAN", "before_relaxation": {"source": "a calculated one from the Alexandria database", "space_group": "Pmn2_1", "cell": {"a": 8.647, "b": 7.756, "c": 10.717}, "sites": [["Ag", "2a", 0, 0.0789, 0], ["Ag", "2a", 0, 0.2176, 0.4275], ["Ag", "4b", 0.2022, 0.0388, 0.2183], ["Ag", "4b", 0.2199, 0.6673, 0.0978], ["Ag", "4b", 0.2233, 0.5997, 0.8087], ["Te", "2a", 0, 0.7397, 0.4229], ["Se", "2a", 0, 0.3068, 0.1898], ["Se", "2a", 0, 0.4965, 0.5934], ["Se", "2a", 0, 0.7523, 0.9446], ["Se", "2a", 0, 0.9717, 0.5942], ["Se", "4b", 0.1961, 0.2428, 0.8357]]}}, "notes_on_the_results": {"notes": ["DFT reaches this structure both by itself and after a learned potential has taken the relaxation's first steps. No distortion of lower symmetry was looked for, except any that an order of spins or orbitals brings, so the crystal may be unstable against one.", "The values with spin–orbit coupling rest on a further run, with no atom moved. All the others leave it out. The states at the Fermi level that it has with the coupling are averaged over about 0.1 eV, and the mesh of k-points doesn't resolve so few.", "With a gap as narrow as this crystal's, r²SCAN can put the wrong valley lowest, as it does in Ge.", "Through its 3 to 4 Se, each Ag shares a face with 0 to 1 Ag, an edge with 0 to 1 Ag, and corners with 12 to 17 Ag (Ag–Se–Ag 65 to 169°) and 2 Te. Through its 4 Se, Te shares corners with 16 Ag.", "No lower state came from starting with parallel spins.", "The band gap is indirect, from a point near k = (0.45, 0.03, 0.03) to Γ. The least direct gap lies at Γ. Here k is in the reciprocal axes of the conventional cell.", "With spin–orbit coupling any gap is at most 0.04 eV."]}, "run_times": {"relaxation_and_ground_state": ["The learned potential PET-MAD, first guess at the structure, which DFT may not use (30 atoms): 19 s on 4 vCPUs (AMD EPYC).", "r²SCAN single point, 8 runs (30 atoms): from 30 s (54 k-points, light settings) to 90 s (54 k-points, spin-polarised, light settings) on 16 vCPUs (Intel Xeon), summing to 8.5 min.", "r²SCAN relaxation, 2 runs (30 atoms): 51 s (3×3×3 k-mesh, 7 steps) and 3.8 min (72 k-points, 12 steps) on 16 vCPUs (Intel Xeon).", "r²SCAN single point with band energies, 6 runs (30 atoms, 72 k-points): from 51 s (bands at 21 k-points) to 2.9 min (bands at 94 k-points) on 16 vCPUs (Intel Xeon), summing to 11 min.", "r²SCAN+SOC single point with band energies (30 atoms, 54 k-points, bands at 14 k-points): 4.4 min on 16 vCPUs (Intel Xeon).", "r²SCAN+SOC single point with density of states (30 atoms, 36 k-points, 288-point k-mesh for the density of states): 29 min on 16 vCPUs (AMD EPYC).", "Together these used 15 vCPU-hours."]}}